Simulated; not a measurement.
{"formula": "BaAuF6", "space_group": "P-1", "property": "Mössbauer parameters", "of": {"nucleus": "197Au"}, "method": {"name": "r²SCAN", "program": "dft", "known_error": "Those of linear gold(I) were 11 to 38% too small, and those of square-planar gold(III) up to 1.9 mm/s off, most of all where the measured one is near zero. These runs use the DFT code's usual PAW data, as the ground state did."}, "notes": ["The hyperfine field rests on the calculated magnetic order, leaves out its orbital and dipolar parts, which can be as large, and isn't given as a value. It has hardly been tested at this nucleus, and may be several times off.", "Spin–orbit coupling is left out, which can move the gradients at and beside Au. In our tests it moved some heavy elements' by next to nothing, and Bi's in Bi₂Se₃ by over half.", "The gradients are those of the magnetic state, whose order, uneven filling of the orbitals or slight distortion can give a site a gradient or an asymmetry that the structure's symmetry forbids.", "The remaining notes are on the crystal's structure and ground state.", "r²SCAN can choose the wrong magnetic order, or give one to a crystal that really has none."], "caution": "The crystal's structure or ground state is in some doubt; see the notes after the results.", "structure": {"cell": {"a": 4.682, "b": 5.036, "c": 5.121, "alpha": 95.9, "beta": 98.36, "gamma": 98.04}, "sites": [["Ba", "1a", 0, 0, 0], ["Au", "1h", 0.5, 0.5, 0.5], ["F", "2i", 0.1544, 0.5599, 0.2688], ["F", "2i", 0.269, 0.1653, 0.5564], ["F", "2i", 0.4367, 0.7462, 0.851]], "relaxed_in": "r²SCAN", "starting_structure": "a calculated one from the Open Quantum Materials Database"}, "values": {"sites": {"Au": {"isomer_shift_mm_per_s": null, "quadrupole_splitting_mm_per_s": -2.63, "Vzz_1e21_V_per_m2": -24.7, "asymmetry": 0.12, "Vzz_axis": "towards a neighbouring F", "contact_hyperfine_field_T": null}}}, "ground_state": {"method": "r²SCAN", "program": "dft", "energy_above_hull_meV_per_atom": 22, "magnetic_order": "antiferromagnetic"}, "notes_on_the_results": {"notes": ["The parameters are for atoms at rest. Velocities are for the γ ray of 77.3 keV. The splitting has the sign of eQVzz, for the ground level's tabulated quadrupole moment Q of +547 mb (Stone, IAEA, INDC(NDS)-0833, 2021).", "At Au the isomer shift comes out as −1.32 mm/s.", "At Au the calculation gives a contact hyperfine field of size 39.2 T.", "By Löwdin's projections in the DFT code, Au's d orbitals hold 8.54 electrons, and dxy + dx²−y² − (dxz + dyz)/2 − dz² is −0.48, with z along the axis of Vzz. These counts move charge from anions to cations, so they compare only between sites with like neighbours, and to about 0.03 electron. A positive imbalance makes Vzz more positive, but uneven p orbitals, which aren't counted, often outweigh it.", "The isomer shift is against a source in Pt, from the density at the nucleus by a straight line that is fitted to the measured shifts of 12 sites. It misses those by nearly a fifth of their range, so the shift isn't given as a value.", "The remaining notes are on the crystal's structure and ground state.", "Without a U, the gap in r²SCAN of a compound with moments on an open d shell can be several times too narrow."]}, "run_times": {"this_property": ["r²SCAN single point with electric field gradients (16 atoms, 180 k-points, spin-polarised): 24 s on 16 vCPUs (Intel Xeon).", "r²SCAN single point (16 atoms, 180 k-points, spin-polarised): 52 s on 16 vCPUs (AMD EPYC).", "Together these used 20 vCPU-minutes."]}}